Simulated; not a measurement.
{"formula": "Y2P4O13", "space_group": "C222_1", "property": "Seebeck coefficient against doping and temperature", "of": {"carriers": "electrons"}, "method": {"name": "Boltzmann equation at a constant relaxation time, on r²SCAN's bands with spin–orbit coupling", "program": "The DFT code and BoltzTraP2 26.3.1", "known_error": "In our only tests with gaps over 1 eV in r²SCAN, on three oxides and TiCoSb, whose gaps reach 2.2 eV, it fell short of all 14 measured coefficients, typically by a third. Our checks add no k-points between the lines that a note describes, so a value can occasionally be off by several times what they show, above all where many bands cross near an edge, as in a supercell."}, "notes": ["Each mass is that of one parabolic band with as many electrons and the same conductivity or Seebeck coefficient. The Seebeck mass is null where no such band was found.", "The values without an axis are for grains of all orientations side by side.", "While one sign of carrier conducts, the coefficient depends on how the relaxation time changes with energy, and not on its length. The second set of values has scattering in proportion to the density of states, which in doped crystals missed measurements by more, nearly always falling short, and sometimes had the wrong sign.", "The highest power factor is sought among the dopings of 10¹⁷ to 10²¹ per cm³ that give the coefficient the carriers' own sign, and leave the Fermi level within 0.5 eV of the gap.", "Doping only moves the Fermi level in the static crystal's bands, which is crude at 10²¹ per cm³. Phonon drag and polarons are left out, and whether the crystal can be so doped or so heated isn't calculated.", "The remaining notes are on the crystal's structure and ground state.", "The gap in r²SCAN is typically 20 to 30% too narrow, by our tests."], "caution": "The crystal's structure or ground state is in some doubt; see the notes after the results.", "values": {"net_doping_per_cm3": [1e+18, 1e+19, 1e+20, 1e+21], "seebeck_coefficient_microvolt_per_K": {"300 K": [-419, -227, -77, 5], "600 K": [-508, -312, -134, -13], "900 K": [-564, -366, -179, -41]}, "seebeck_coefficient_with_scattering_by_density_of_states_microvolt_per_K": {"300 K": [-373, -184, -49, 92], "600 K": [-460, -264, -92, 59], "900 K": [-513, -316, -131, 26]}, "seebeck_coefficient_by_axis_microvolt_per_K": {"a": {"300 K": [-418, -226, -78, 7], "600 K": [-509, -313, -134, -11], "900 K": [-564, -367, -180, -42]}, "b": {"300 K": [-418, -226, -75, 28], "600 K": [-507, -311, -131, 2], "900 K": [-560, -362, -175, -29]}, "c": {"300 K": [-419, -228, -77, -12], "600 K": [-510, -314, -135, -27], "900 K": [-566, -369, -183, -49]}}, "conductivity_over_relaxation_time_1e18_per_ohm_m_s": {"300 K": [0.049, 0.49, 4.6, 19], "600 K": [0.046, 0.46, 4.4, 17], "900 K": [0.039, 0.39, 3.5, 14]}, "conductivity_over_relaxation_time_by_axis_1e18_per_ohm_m_s": {"a": {"300 K": [0.049, 0.48, 4.6, 19], "600 K": [0.046, 0.46, 4.4, 17], "900 K": [0.039, 0.38, 3.5, 14]}, "b": {"300 K": [0.047, 0.47, 4.4, 15], "600 K": [0.044, 0.44, 4.1, 15], "900 K": [0.037, 0.36, 3.3, 12]}, "c": {"300 K": [0.051, 0.51, 4.9, 23], "600 K": [0.049, 0.48, 4.6, 20], "900 K": [0.041, 0.41, 3.7, 16]}}, "fermi_level_above_the_conduction_band_bottom_eV": {"300 K": [-0.06, 0.01, 0.13, 0.44], "600 K": [-0.18, -0.05, 0.11, 0.4], "900 K": [-0.33, -0.14, 0.06, 0.34]}, "conductivity_mass_in_electron_masses": {"300 K": [0.57, 0.58, 0.61, 1.5], "600 K": [0.61, 0.61, 0.65, 1.6], "900 K": [0.72, 0.73, 0.81, 2.0]}, "seebeck_mass_in_electron_masses": {"300 K": [0.56, 0.56, 0.57, null], "600 K": [0.56, 0.56, 0.56, 0.22], "900 K": [0.57, 0.57, 0.58, 0.46]}, "highest_power_factor_over_relaxation_time_1e10_W_per_m_K2_s": {"300 K": 3.1, "600 K": 7.9, "900 K": 11}, "doping_at_that_power_factor_per_cm3": {"300 K": 4e+19, "600 K": 8e+19, "900 K": 1e+20}, "seebeck_coefficient_at_that_power_factor_microvolt_per_K": {"300 K": -132, "600 K": -147, "900 K": -168}, "gap_of_these_bands_eV": 6.43}, "structure": {"cell": {"a": 7.041, "b": 17.35, "c": 8.588}, "sites": [["Y", "8c", 0.2502, 0.1465, 0.1467], ["P", "8c", 0.2138, 0.4359, 0.2737], ["P", "8c", 0.2407, 0.1594, 0.5008], ["O", "4b", 0, 0.4109, 0.25], ["O", "8c", 0.0789, 0.3518, 0.9032], ["O", "8c", 0.0787, 0.1574, 0.3828], ["O", "8c", 0.2044, 0.0837, 0.6062], ["O", "8c", 0.2092, 0.1162, 0.8962], ["O", "8c", 0.2336, 0.4797, 0.7017], ["O", "8c", 0.244, 0.2278, 0.6067]], "relaxed_in": "r²SCAN", "starting_structure": "a calculated one from the Materials Project"}, "ground_state": {"method": "r²SCAN", "program": "dft", "energy_above_hull_meV_per_atom": 7, "magnetic_order": "none"}, "notes_on_the_results": {"notes": ["The bands have a gap of 6.43 eV, against a gap of 6.43 eV without spin–orbit coupling.", "Within 0.3 eV of their bottom, the conduction bands have minima at Γ (one valley).", "The sums count the calculated bands' states within 1.2 eV of the band edges, with BoltzTraP2's limit on the Fermi function's argument (fd._FD_XMAX) set to 60. For the second set, our script finds the mean squared velocity at each energy in bins of 0.005 meV, on up to eight randomly shifted k-meshes.", "BoltzTraP2 interpolated the bands from 189 k-points that symmetry leaves distinct, and misses further points near the edges by about 1 meV. The crystal's lattice planes lie up to 8.7 Å apart, so each k-point near a band edge was put on a line of 16 across the zone, at right angles to those planes. As a check, the sums were repeated with lines of half as many, and with a Fourier series that is smoother from one line to the next, each time with other random shifts. That changes the given tables of Seebeck coefficients and conductivities by 3% or less, with a coefficient's size taken as at least 86 μV/K and at most 500.", "The remaining notes are on the crystal's structure and ground state.", "Learned potentials relaxed some other structures of this formula and put them higher, and DFT didn't calculate them, so one may still be lower."]}, "run_times": {"this_property": ["r²SCAN+SOC single point with band energies, 3 runs (38 atoms, 24 k-points): from 37 s (bands at 4 k-points) to 2.3 min (bands at 53 k-points) on 16 vCPUs (AMD EPYC), summing to 3.5 min.", "r²SCAN+SOC single point with band energies (38 atoms, 24 k-points, bands at 138 k-points): 4.8 min on 16 vCPUs (Intel Xeon).", "BoltzTraP2, band interpolation and Boltzmann transport, 3 runs (38 atoms, 58 bands): from 56 s to 72 s (both of those: 189 irreducible k-points) on 4 vCPUs (AMD EPYC), summing to 3.3 min.", "BoltzTraP2, band interpolation and search for valleys (38 atoms, 58 bands, 57 irreducible k-points): 3 s on 4 vCPUs (AMD EPYC).", "Together these used 2.5 vCPU-hours."]}}